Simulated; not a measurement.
{"material": "Al(111) on ScB₂(10−11) (aluminium diboride structure)", "family": "metal films on borides", "design": {"metal": "Al(111)", "substrate": "ScB2(10-11)"}, "interface": "Al(111) on ScB₂(10−11) (aluminium diboride structure)", "metal_structure": "fcc", "model": "A clean film on a clean face, at 0 K. It is strained to a common cell with at least six of its atoms to a layer, and never to a smaller one or a multiple of that, even where the two lattices match, so it usually meets the face at many different sites. The work of adhesion is the work to part them, or twice the metal's surface energy if that is less. The contact angle follows from it by the Young–Dupré equation.", "method": "r²SCAN+rVV10 with PAW at 450 eV, in the DFT code. The learned potential PET-MAD searched for the face's reconstruction and the film's placing, and DFT relaxed the lowest that it found, with the ceramic's lower half held and the film's outer layers rigid. There is no dipole correction. Each material's crystal and surface energy, and an insulator's band edges, were calculated once beforehand, and aren't among this design's timed runs.", "check_against_measurements": {"summary": "The work of adhesion was compared with published wetting, mostly read at second hand (Samsonov 1973, Passerone 2006 and 2007, and others). Nearly all is of liquid drops, whose works were divided by 0.78, the median ratio of the liquids' measured tensions to the calculated surface energies. On 18 pairs, changes were 1.21 J/m² off, against 1.36 for predicting none. All 18 were calculated to wet fully, though 13 were measured at over 90°, perhaps on oxidised faces. Each value is then twice the metal's surface energy, whatever the substrate. With one disputed pair, Cu on TiB₂, the method is no better than predicting no change. The height is unchecked. Those pairs are all on TiB₂, ZrB₂ and HfB₂, so the other borides are unchecked, as are films of Sb, Bi and compounds.", "properties": {"work of adhesion": {"bar": "missed, with an error in a change of 1.21 J/m² where at most 0.45 was allowed, and 55% of signs right where 80% were needed", "least_change_taken_as_resolved": "1.3 J/m²"}}}, "work_of_adhesion_J_per_m2": 2.06, "work_to_part_J_per_m2": 2.31, "work_to_part_before_sides_relax_J_per_m2": 3.0, "work_to_part_by_PET_MAD_J_per_m2": 2.21, "given_back_as_sides_relax_J_per_m2": {"film": 0.44, "ceramic": 0.25}, "contact_angle_degrees": 0, "metal_surface_energy_J_per_m2": 1.03, "ceramic_surface_energy_mean_of_both_faces_J_per_m2": 2.68, "first_layer_above_highest_ceramic_atom_angstrom": 1.98, "first_layer_to_nearest_ceramic_atom": {"Al–B": {"least_angstrom": 2.25, "mean_angstrom": 2.47, "film_atoms": 8, "film_atoms_near_the_least": 7, "near_means_within_angstrom": 0.35}, "Al–Sc": {"least_angstrom": 2.78, "mean_angstrom": 2.86, "film_atoms": 8, "film_atoms_near_the_least": 8, "near_means_within_angstrom": 0.35}}, "in_the_top_angstrom_of_a_cell_of_the_bare_face": "2 B and 1 Sc", "area_angstrom2": 55.8, "film_principal_strains": [0.0559, -0.0409], "angle_as_laid_between_film_shortest_in_plane_bond_and_face_shortest_repeat_degrees": 22.0, "k_mesh": [5, 2, 1], "crystals": ["ScB₂ is indexed in P6/mmm, with a = 3.139 Å, c = 3.518 Å, as DFT relaxed it. It started from the Crystallography Open Database's entry 1510831, which PET-MAD relaxed first."], "structure_relaxed_by_PET_MAD": {"cell_angstrom": [[-3.67, -2.96, 0.0], [7.85, -8.881, 0.0], [0.0, 0.0, 26.984]], "elements": ["B", "B", "B", "B", "Sc", "Sc", "Sc", "Sc", "B", "B", "B", "B", "B", "B", "B", "B", "Sc", "Sc", "Sc", "Sc", "B", "B", "B", "B", "B", "B", "B", "B", "Sc", "Sc", "Sc", "Sc", "B", "B", "B", "B", "B", "B", "B", "B", "Sc", "Sc", "Sc", "Sc", "B", "B", "B", "B", "Al", "Al", "Al", "Al", "Al", "Al", "Al", "Al", "Al", "Al", "Al", "Al", "Al", "Al", "Al", "Al", "Al", "Al", "Al", "Al", "Al", "Al", "Al", "Al", "Al", "Al", "Al", "Al", "Al", "Al", "Al", "Al"], "positions_angstrom": [[2.814, -5.664, 5.5], [1.769, -2.703, 5.5], [-2.946, -2.703, 5.5], [3.859, -8.624, 5.5], [1.554, -7.773, 5.573], [0.509, -4.813, 5.573], [-0.536, -1.853, 5.573], [6.269, -7.773, 5.573], [2.836, -3.991, 5.987], [-1.879, -3.991, 5.987], [4.926, -9.912, 5.987], [3.881, -6.952, 5.987], [0.282, -6.558, 7.416], [-0.763, -3.598, 7.416], [6.042, -9.518, 7.416], [4.997, -6.558, 7.416], [2.605, -5.739, 7.844], [1.56, -2.778, 7.844], [-3.155, -2.778, 7.844], [3.65, -8.699, 7.844], [1.289, -7.868, 8.146], [0.244, -4.908, 8.146], [-0.801, -1.948, 8.146], [6.004, -7.868, 8.146], [2.315, -7.506, 9.594], [1.272, -4.543, 9.606], [0.229, -1.582, 9.622], [3.363, -10.467, 9.603], [-0.043, -6.67, 9.964], [-1.082, -3.706, 9.953], [5.724, -9.63, 9.949], [4.671, -6.671, 9.938], [2.306, -5.844, 10.319], [1.261, -2.881, 10.336], [-3.462, -2.884, 10.327], [3.345, -8.812, 10.3], [3.351, -5.489, 11.776], [-1.368, -5.469, 11.781], [-2.404, -2.512, 11.75], [4.386, -8.427, 11.726], [2.035, -7.624, 12.07], [1.009, -4.662, 12.104], [-0.071, -1.672, 12.173], [3.064, -10.532, 12.117], [-0.363, -6.794, 12.473], [-1.39, -3.829, 12.415], [5.428, -9.692, 12.423], [4.34, -6.788, 12.401], [1.709, -14.253, 14.019], [2.878, -11.906, 14.577], [3.687, -16.072, 14.491], [4.807, -13.759, 14.97], [5.315, -18.322, 14.473], [6.47, -15.916, 14.583], [8.217, -20.389, 13.971], [9.341, -18.065, 14.466], [4.328, -12.136, 16.967], [1.49, -12.563, 16.758], [6.414, -14.443, 16.949], [3.449, -14.794, 16.96], [8.288, -16.661, 16.772], [5.514, -17.038, 16.927], [10.258, -18.847, 16.909], [7.453, -19.24, 16.607], [3.081, -13.184, 19.181], [3.934, -10.593, 19.181], [5.043, -15.404, 19.181], [5.897, -12.814, 19.181], [7.006, -17.624, 19.181], [7.86, -15.034, 19.181], [8.968, -19.844, 19.181], [9.822, -17.254, 19.181], [1.857, -14.17, 21.484], [2.711, -11.58, 21.484], [3.82, -16.391, 21.484], [4.674, -13.8, 21.484], [5.783, -18.611, 21.484], [6.636, -16.021, 21.484], [7.745, -20.831, 21.484], [8.599, -18.241, 21.484]]}, "structure_relaxed_by_DFT": {"cell_angstrom": [[-3.67, -2.96, 0.0], [7.85, -8.881, 0.0], [0.0, 0.0, 26.984]], "elements": ["B", "B", "B", "B", "Sc", "Sc", "Sc", "Sc", "B", "B", "B", "B", "B", "B", "B", "B", "Sc", "Sc", "Sc", "Sc", "B", "B", "B", "B", "B", "B", "B", "B", "Sc", "Sc", "Sc", "Sc", "B", "B", "B", "B", "B", "B", "B", "B", "Sc", "Sc", "Sc", "Sc", "B", "B", "B", "B", "Al", "Al", "Al", "Al", "Al", "Al", "Al", "Al", "Al", "Al", "Al", "Al", "Al", "Al", "Al", "Al", "Al", "Al", "Al", "Al", "Al", "Al", "Al", "Al", "Al", "Al", "Al", "Al", "Al", "Al", "Al", "Al"], "positions_angstrom": [[2.814, -5.664, 5.5], [1.769, -2.703, 5.5], [-2.946, -2.703, 5.5], [3.859, -8.624, 5.5], [1.554, -7.773, 5.573], [0.509, -4.813, 5.573], [-0.536, -1.853, 5.573], [6.269, -7.773, 5.573], [2.836, -3.991, 5.987], [-1.879, -3.991, 5.987], [4.926, -9.912, 5.987], [3.881, -6.952, 5.987], [0.282, -6.558, 7.416], [-0.763, -3.598, 7.416], [6.042, -9.518, 7.416], [4.997, -6.558, 7.416], [2.605, -5.739, 7.844], [1.56, -2.778, 7.844], [-3.155, -2.778, 7.844], [3.65, -8.699, 7.844], [1.289, -7.868, 8.146], [0.244, -4.908, 8.146], [-0.801, -1.948, 8.146], [6.004, -7.868, 8.146], [2.327, -7.502, 9.588], [1.283, -4.54, 9.596], [0.243, -1.576, 9.611], [3.378, -10.463, 9.595], [-0.024, -6.668, 9.944], [-1.061, -3.698, 9.928], [5.747, -9.625, 9.93], [4.693, -6.67, 9.912], [2.318, -5.835, 10.309], [1.277, -2.876, 10.322], [-3.438, -2.873, 10.315], [3.367, -8.804, 10.294], [3.391, -5.474, 11.719], [-1.316, -5.455, 11.72], [-2.362, -2.492, 11.717], [4.42, -8.421, 11.696], [2.072, -7.618, 12.048], [1.034, -4.643, 12.083], [-0.023, -1.654, 12.142], [3.112, -10.522, 12.091], [-0.322, -6.777, 12.412], [-1.325, -3.81, 12.366], [5.492, -9.676, 12.38], [4.388, -6.773, 12.36], [1.789, -14.246, 13.972], [2.914, -11.846, 14.534], [3.67, -16.129, 14.462], [4.763, -13.785, 14.9], [5.386, -18.321, 14.427], [6.508, -15.874, 14.517], [8.25, -20.417, 13.939], [9.355, -18.097, 14.402], [4.294, -12.162, 16.915], [1.46, -12.575, 16.705], [6.365, -14.448, 16.903], [3.395, -14.8, 16.882], [8.266, -16.673, 16.684], [5.454, -17.024, 16.858], [10.245, -18.882, 16.85], [7.408, -19.259, 16.682], [3.063, -13.203, 19.113], [3.917, -10.612, 19.113], [5.026, -15.423, 19.113], [5.879, -12.833, 19.113], [6.988, -17.643, 19.113], [7.842, -15.053, 19.113], [8.951, -19.863, 19.113], [9.805, -17.273, 19.113], [1.84, -14.189, 21.416], [2.693, -11.599, 21.416], [3.802, -16.41, 21.416], [4.656, -13.819, 21.416], [5.765, -18.63, 21.416], [6.619, -16.04, 21.416], [7.728, -20.85, 21.416], [8.581, -18.26, 21.416]]}, "work_of_adhesion_is_capped": "The calculated work to part is larger than the metal's own work of cohesion, so the work of adhesion is the latter. The work to part is the interface's, and a margin of under about 0.1 J/m² doesn't settle which would break first.", "run_times": ["search of a film's placings with PET-MAD (80 atoms): 44 s on 16 vCPUs (AMD EPYC).", "r²SCAN+rVV10 relaxation of a slab, 5 runs (32 to 80 atoms): 39 to 152 s each on 16 vCPUs (AMD EPYC, Intel Xeon)."]}